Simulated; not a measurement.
{"formula": "Pd3Pt7", "space_group": "C2/m", "property": "magnetocrystalline anisotropy and orbital moments", "method": {"name": "r²SCAN with spin–orbit coupling, in the projected form, by second variation, summed by tetrahedra, without the spins' canting", "program": "dft", "known_error": "On 20 ferromagnetic metals in our tests, given their measured structures and orders, it had the measured easy direction for 16 and the anisotropy constant within a factor of two for 10, but another order can reverse its sign. r²SCAN has no unique form for spins that can tilt. On 60 random magnets with small cells, in the DFT code but with smearing, older PAW data and coarser k-meshes, the spin–orbit part in its multicollinear form, which we trust less, differed from the projected form's by a median of 21%, and had the other sign for 6."}, "notes": ["The anisotropy field is 2K/M, the magnetic hardness is √(K/μ₀M²), and the bound on the energy product is for a coercivity as large as that field.", "With so heavy an element, second variation can be a third off a self-consistent result.", "The anisotropy is for 0 K, and includes the dipolar energy. We haven't tested the orbital moments against measurements.", "An element's sites are numbered as they come in the structure."], "caution": "The crystal's structure or ground state is in some doubt; see the notes after the results.", "values": {"anisotropy_constant_MJ_per_m3": 0.7, "anisotropy_energy_meV_per_magnetic_atom": 0.067, "easy_axis": "[1 0 0.97]", "hard_axis": "[−0.08 0 1]", "direction_is_clear_of_the_k_point_error": true, "anisotropy_field_T": 8.8, "magnetic_hardness_parameter": 4.67, "bound_on_the_energy_product_kJ_per_m3": 8, "spin_magnetisation_T": 0.2, "orbital_moments_μB": {"spins along [1 0 0.97]": {"Pd1": -0.028, "Pd2": -0.018, "Pt1": 0.061, "Pt2": 0.077, "Pt3": 0.077, "Pt4": 0.072}, "spins along b": {"Pd1": -0.029, "Pd2": -0.018, "Pt1": 0.081, "Pt2": 0.086, "Pt3": 0.059, "Pt4": 0.075}}}, "structure": {"cell": {"a": 14.148, "b": 3.927, "c": 5.56, "beta": 101.32}, "sites": [["Pd", "2a", 0, 0, 0], ["Pd", "4i", 0.2012, 0, 0.5998], ["Pt", "2c", 0, 0, 0.5], ["Pt", "4i", 0.1998, 0, 0.0979], ["Pt", "4i", 0.4003, 0, 0.2023], ["Pt", "4i", 0.4001, 0, 0.7016]], "relaxed_in": "r²SCAN", "starting_structure": "a calculated one from the Alexandria database"}, "ground_state": {"method": "r²SCAN", "program": "dft", "energy_above_hull_meV_per_atom": 4, "magnetic_order": "ferromagnetic", "kind_of_order_is_decided_in_this_method": false}, "notes_on_the_results": {"notes": ["Spin–orbit coupling is added to the collinear state by second variation. In r²SCAN the spin moments within atomic spheres are Pd1 0.31, Pd2 0.27, Pt1 0.24, Pt2 0.26, Pt3 0.27, Pt4 0.27 μB. The magnetic atoms are taken to be those of Pd1, Pd2, Pt1, Pt2, Pt3 and Pt4.", "The easiest direction is [1 0 0.97]. Spins along b cost 0.067 meV per magnetic atom more, and along [−0.08 0 1], the hardest, 0.084. The barrier between the first two is K = 0.70 MJ/m³, to within about 0.13 from the k-points and how they are summed.", "In meV per magnetic atom, the energy along b less that along [1 0 0.97] is made of +0.045 from spin–orbit coupling in second variation with smearing, +0.021 from removing the smearing and +0.000 from the dipolar fields between the atoms (without a sample's shape). Half the change in each element's spin–orbit energy is Pd −0.018, Pt +0.028. That splits what two elements cause together equally between them, and would add up to the first part if second order were exact. Here the shares add up to +0.010, which is far from it, so they are at best a rough guide to which element causes the anisotropy.", "Orbital moments are means over a site's atoms, projected on orthogonalised (Löwdin) atomic orbitals, in second variation, and positive where parallel to the atom's spin.", "The dipolar part is summed over the spin density of the run without spin–orbit coupling. It leaves out each atom's field on itself, taking an atom to be all the points that lie nearest to it.", "In its projected form, r²SCAN sees the spin density only along the direction that is being tested, so a tilt of the spins away from that direction has no exchange field. Symmetry lets the spins cant when they lie along some of these directions. The projected form leaves out the energy of that canting, which can exceed the whole anisotropy, and reverse its sign.", "By the DFT code's own check, second variation's spin–orbit part may be off even in sign, through terms of higher order in the coupling or too coarse a k-mesh.", "The finest k-mesh has 7,776 points. The directions' energies are summed on it by tetrahedra, which have no smearing but converge more slowly with the k-mesh. The density, the spin and orbital moments and the elements' shares have a Gaussian smearing of 0.1 eV. The PAW data and the cutoff, of 627 eV, are the defaults of the DFT code.", "The remaining notes are on the crystal's structure and ground state.", "The magnetic order is undecided, since the lowest states are too close to rank with confidence. DFT often gives a metal weak moments that the real one lacks, so this one's may not be real.", "The moments vanish in a run with spin–orbit coupling, so the magnetic order that is given may exist only without it."]}, "run_times": {"this_property": ["r²SCAN single point (10 atoms, 288 k-points, spin-polarised): 42 s on 8 vCPUs (Intel Xeon).", "NumPy and SciPy, dipolar sum over the spin density: 6 s on 8 vCPUs (Intel Xeon).", "r²SCAN single point with force-theorem magnetic anisotropy, continued from the converged state, 2 runs (10 atoms, 288 k-points, spin-polarised): 8.2 min (2,304-point k-mesh for the non-self-consistent bands) and 17 min (7,776-point k-mesh for the non-self-consistent bands) on 8 vCPUs (Intel Xeon).", "Together these used 3.5 vCPU-hours."]}}